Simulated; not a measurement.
{"formula": "CuInZrSe3", "space_group": "Cmcm", "property": "electronic permittivity and Born charges", "method": {"name": "HSE06 perturbation theory, with the ions held, on the structure from r²SCAN", "program": "dft", "known_error": "In our tests of HSE06 on 19 crystals without moments, the electronic permittivity was typically 2% from the measured one, and at worst 35% too low."}, "notes": ["The structure's stability wasn't tested in HSE06.", "The remaining notes are on the crystal's structure and ground state.", "r²SCAN puts Cu's and Ag's filled d levels too high, so such a compound's gap is typically 0.6 to 1.1 eV too narrow, and can close."], "caution": "Some of these results are doubtful; see the notes after them.", "values": {"electronic_permittivity": null, "refractive_index": null, "principal_refractive_indices": null, "birefringence": null, "reflectance_below_the_gap": null, "electronic_polarisability_Å3_per_formula_unit": null, "electronic_permittivity_tensor": null, "born_charges_e": null}, "structure": {"cell": {"a": 3.845, "b": 14.425, "c": 10.137}, "sites": [["Cu", "4c", 0, 0.4647, 0.25], ["In", "4c", 0, 0.749, 0.25], ["Zr", "4a", 0, 0, 0], ["Se", "4c", 0, 0.0691, 0.25], ["Se", "8f", 0, 0.3716, 0.0532]], "relaxed_in": "r²SCAN", "starting_structure": "a calculated one from the Alexandria database"}, "ground_state": {"method": "r²SCAN", "program": "dft", "energy_above_hull_meV_per_atom": 51, "magnetic_order": "none"}, "notes_on_the_results": {"notes": ["The numbers that follow are only as calculated, and are too unsure to count as results. The response to a field didn't converge with the k-points of our usual mesh, and no finer one was run.", "Electronic permittivity ε∞, with the ions held: 11.22 along a, 10.51 along b and 12.22 along c, with a mean of 11.32. Well below the gap and above the vibrations, the mean gives a refractive index of 3.364, and the birefringence is 0.253.", "Born charges in e, as means over directions: Cu +0.12 (principal values −0.23, +0.21 and +0.36), In +2.68 (principal values +2.08, +2.36 and +3.60), Zr +6.23 (principal values +3.37, +7.36 and +7.95), Se1 −2.96 (principal values −5.22, −2.07 and −1.58), Se2 −3.03 (principal values −4.17, −3.12 and −1.80).", "Where the gap without exact exchange is narrow or closed, as it is here, HSE06's electronic permittivity can be far off."]}, "run_times": {"this_property": ["HSE06 single point (12 atoms, 48 k-points): 1.7 min on 16 vCPUs (Intel Xeon).", "HSE06 DFPT permittivity and Born charges with their ground state (12 atoms, 48 k-points): 29 min on 32 vCPUs (Intel Xeon).", "Together these used 16 vCPU-hours."]}}